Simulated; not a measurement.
{"formula": "Sc2TiCo2", "space_group": "Immm", "property": "magnetic moments under pressure", "method": {"name": "r²SCAN, from cells of slightly less and more volume with the shape and atoms relaxed, at 0 K", "program": "dft", "known_error": "In our tests of r²SCAN on three strongly magnetic metals, the net moment's fall with pressure was within 12% of the measured one in two of them, but three times too small in YFe₂, and in 29 crystals whose d ln m/d ln V was 1 or more, another meta-GGA found no magnetic order in half, and typically differed by a factor of two in the rest."}, "notes": ["The remaining notes are on the crystal's structure and ground state.", "r²SCAN puts the magnetic metals Cr, Fe and Co too low in energy beside many of their compounds, so one that has been made can seem unstable, most of all where that element is among its competing phases."], "caution": "The crystal's structure or ground state is in some doubt; see the notes after the results.", "structure": {"cell": {"a": 3.724, "b": 5.275, "c": 8.343}, "sites": [["Sc", "4i", 0, 0, 0.2958], ["Ti", "2b", 0, 0.5, 0.5], ["Co", "4g", 0, 0.2834, 0]], "relaxed_in": "r²SCAN", "starting_structure": "a calculated one from the Alexandria database"}, "values": {"log_moment_slope_with_log_volume": 12.2, "hydrostatic_bulk_modulus_GPa": 112}, "ground_state": {"method": "r²SCAN", "program": "dft", "energy_above_hull_meV_per_atom": 122, "magnetic_order": "antiferromagnetic", "kind_of_order_is_decided_in_this_method": false}, "notes_on_the_results": {"notes": ["With 2% less and more volume (steps of 0.02 in ln V), and the shape and atoms relaxed, in the same magnetic order, the pressure changes by +2.36 and −2.12 GPa, which is a bulk modulus of 112 GPa. Each 1% of volume changes a by 0.25%, b by 0.28% and c by 0.46%.", "The integral of the spin density's size, which is 0.20 μB per atom, changes by −19.66% when squeezed and by +29.21% when stretched, so d ln m/d ln V is 12.22.", "The remaining notes are on the crystal's structure and ground state.", "The magnetic order is undecided, since the lowest states are too close to rank with confidence. DFT often gives a metal weak moments that the real one lacks, so this one's may not be real."]}, "run_times": {"this_property": ["r²SCAN relaxation in a fixed cell, 7 runs (10 atoms, 528 k-points, spin-polarised): from 67 s (3 steps) to 1.8 min (4 steps) on 16 vCPUs (AMD EPYC), summing to 11 min."]}}